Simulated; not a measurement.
{"series": "The ions of Mo(MeCp)(CO)ₙ, in the gas", "what_changes": "the number of CO ligands, n", "about": "These values are gathered from the members' own records, and the series may have further members that aren't given here. A pair of members is compared in the methods that have both. The methods disagree on it if two put it in opposite orders, each by more than any stated margin, and it's otherwise too close to tell if one is within that margin. Signs are counted likewise. A percentage is null where the mean size is within the margin. Agreement between methods doesn't show that they're right.", "quantities": [{"quantity": "the vertical ionisation energy, in eV", "methods_and_checks": ["Single points in PySCF, in a triple-zeta basis with diffuse functions (quadruple zeta for CCSD(T)), on ωB97X-D3(BJ) structures, with a shared spin–orbit shift and, unless the value is vertical, zero-point energy. A member may never have been made. The check that follows covers only the members that are marked as within it. On 24 measured vertical ionisation energies of transition metals' compounds (d⁰ and d¹⁰ halides and oxides, metallocenes and two carbonyls), ωB97M-V is off by a mean of 0.22 eV (2.3%), which passes the limit of 5% that was set beforehand, as do its trends."], "members": [{"member": "Mo(MeCp)", "note": "It's within the check.", "ωB97M-V": 5.96, "PBE0-D3(BJ)": 5.96, "r²SCAN-D4": 6.06, "B2GP-PLYP-D3(BJ)": 5.92, "CCSD(T)": 6.04}, {"member": "Mo(MeCp)(CO)", "note": "It's within the check. The sextet of Mo(MeCp)(CO) lies too close to its doublet to be sure of its spin. In the reference determinant of B2GP-PLYP-D3(BJ), Mo(MeCp)(CO) is a mixture of spins (⟨S²⟩ is 0.92, against 0.75 for a pure doublet), which makes B2GP-PLYP-D3(BJ) less sure.", "ωB97M-V": 6.49, "PBE0-D3(BJ)": 6.47, "r²SCAN-D4": 6.46, "B2GP-PLYP-D3(BJ)": 6.56, "CCSD(T)": 6.6}, {"member": "Mo(MeCp)(CO)2", "note": "It's within the check. In ωB97M-V, Mo(MeCp)(CO)2⁺ at the neutral's structure is a mixture of spins (⟨S²⟩ is 0.49, against 0.00 for a pure singlet), and no energy is corrected for that.", "ωB97M-V": 6.98, "PBE0-D3(BJ)": 7.06, "r²SCAN-D4": 7.09, "B2GP-PLYP-D3(BJ)": 7.13}], "agreement": {"margin": 0.05, "all methods": {"on_each_member's_sign": {"agree": 3, "disagree": 0}, "on_each_pair's_order": {"agree": 3, "disagree": 0}}, "PBE0-D3(BJ) against ωB97M-V": {"on_each_member's_sign": {"agree": 3, "disagree": 0}, "on_each_pair's_order": {"agree": 3, "disagree": 0}, "mean_difference": 0.02, "mean_absolute_difference_as_percent_of_the_mean_size": 0.5, "mean_absolute_difference_in_changes_between_members_as_percent_of_their_mean_size": 9.8}, "r²SCAN-D4 against ωB97M-V": {"on_each_member's_sign": {"agree": 3, "disagree": 0}, "on_each_pair's_order": {"agree": 3, "disagree": 0}, "mean_difference": 0.06, "mean_absolute_difference_as_percent_of_the_mean_size": 1.2, "mean_absolute_difference_in_changes_between_members_as_percent_of_their_mean_size": 13.7}, "B2GP-PLYP-D3(BJ) against ωB97M-V": {"on_each_member's_sign": {"agree": 3, "disagree": 0}, "on_each_pair's_order": {"agree": 3, "disagree": 0}, "mean_difference": 0.06, "mean_absolute_difference_as_percent_of_the_mean_size": 1.3, "mean_absolute_difference_in_changes_between_members_as_percent_of_their_mean_size": 18.6}, "CCSD(T) against ωB97M-V": {"on_each_member's_sign": {"agree": 2, "disagree": 0}, "on_each_pair's_order": {"agree": 1, "disagree": 0}, "mean_difference": 0.095, "mean_absolute_difference_as_percent_of_the_mean_size": 1.5, "mean_absolute_difference_in_changes_between_members_as_percent_of_their_mean_size": 5.7}}}, {"quantity": "the adiabatic ionisation energy, in eV", "methods_and_checks": ["Single points in PySCF, in a triple-zeta basis with diffuse functions (quadruple zeta for CCSD(T)), on ωB97X-D3(BJ) structures, with a shared spin–orbit shift and, unless the value is vertical, zero-point energy. A member may never have been made. Each ion has the lowest form that any start reached. Other isomers weren't searched for, and may lie lower. The check that follows covers only the members that are marked as within it. On 23 measured adiabatic ionisation energies of transition metals' compounds (small oxides, carbonyls, Cp compounds and three monofluorides), ωB97M-V is off by a mean of 0.22 eV (2.9%), which passes the limit of 5% that was set beforehand, as do its trends."], "members": [{"member": "Mo(MeCp)", "note": "It's within the check.", "ωB97M-V": 5.54, "PBE0-D3(BJ)": 5.57, "r²SCAN-D4": 5.72, "B2GP-PLYP-D3(BJ)": 5.42, "CCSD(T)": 5.58}, {"member": "Mo(MeCp)(CO)", "note": "It's within the check. The sextet of Mo(MeCp)(CO) lies too close to its doublet to be sure of its spin. In the reference determinant of B2GP-PLYP-D3(BJ), Mo(MeCp)(CO) is a mixture of spins (⟨S²⟩ is 0.92, against 0.75 for a pure doublet), which makes B2GP-PLYP-D3(BJ) less sure.", "ωB97M-V": 6.21, "PBE0-D3(BJ)": 6.24, "r²SCAN-D4": 6.28, "B2GP-PLYP-D3(BJ)": 6.33, "CCSD(T)": 6.37}, {"member": "Mo(MeCp)(CO)2", "note": "It's within the check. The singlet of Mo(MeCp)(CO)2⁺ lies too close to its triplet to be sure of its spin.", "ωB97M-V": 6.68, "PBE0-D3(BJ)": 6.81, "r²SCAN-D4": 6.9, "B2GP-PLYP-D3(BJ)": 6.93}], "agreement": {"margin": 0.05, "all methods": {"on_each_member's_sign": {"agree": 3, "disagree": 0}, "on_each_pair's_order": {"agree": 3, "disagree": 0}}, "PBE0-D3(BJ) against ωB97M-V": {"on_each_member's_sign": {"agree": 3, "disagree": 0}, "on_each_pair's_order": {"agree": 3, "disagree": 0}, "mean_difference": 0.0633, "mean_absolute_difference_as_percent_of_the_mean_size": 1.0, "mean_absolute_difference_in_changes_between_members_as_percent_of_their_mean_size": 8.8}, "r²SCAN-D4 against ωB97M-V": {"on_each_member's_sign": {"agree": 3, "disagree": 0}, "on_each_pair's_order": {"agree": 3, "disagree": 0}, "mean_difference": 0.157, "mean_absolute_difference_as_percent_of_the_mean_size": 2.6, "mean_absolute_difference_in_changes_between_members_as_percent_of_their_mean_size": 13.2}, "B2GP-PLYP-D3(BJ) against ωB97M-V": {"on_each_member's_sign": {"agree": 3, "disagree": 0}, "on_each_pair's_order": {"agree": 3, "disagree": 0}, "mean_difference": 0.0833, "mean_absolute_difference_as_percent_of_the_mean_size": 2.7, "mean_absolute_difference_in_changes_between_members_as_percent_of_their_mean_size": 32.5}, "CCSD(T) against ωB97M-V": {"on_each_member's_sign": {"agree": 2, "disagree": 0}, "on_each_pair's_order": {"agree": 1, "disagree": 0}, "mean_difference": 0.1, "mean_absolute_difference_as_percent_of_the_mean_size": 1.7, "mean_absolute_difference_in_changes_between_members_as_percent_of_their_mean_size": 17.9}}}, {"quantity": "the adiabatic electron affinity, in eV", "methods_and_checks": ["Single points in PySCF, in a triple-zeta basis with diffuse functions (quadruple zeta for CCSD(T)), on ωB97X-D3(BJ) structures, with a shared spin–orbit shift and, unless the value is vertical, zero-point energy. A member may never have been made. Each ion has the lowest form that any start reached. Other isomers weren't searched for, and may lie lower. The check that follows covers only the members that are marked as within it. On 36 measured adiabatic electron affinities of transition metals' compounds (mostly oxides and carbonyls, with only two halides), ωB97M-V is off by a mean of 0.20 eV (9.8%), which passes the limit of 12% that was set beforehand, as do its trends."], "members": [{"member": "Mo(MeCp)", "note": "It's within the check.", "ωB97M-V": 0.94, "PBE0-D3(BJ)": 0.95, "r²SCAN-D4": 1.03, "B2GP-PLYP-D3(BJ)": 0.93, "CCSD(T)": 1.09}, {"member": "Mo(MeCp)(CO)", "note": "It's within the check. The methods disagree on the spin of Mo(MeCp)(CO)⁻: the quintet is lower in ωB97M-V, by up to 0.09 eV. The relaxed Mo(MeCp)(CO)⁻ is taken as the triplet in every method. The methods disagree on the spin of Mo(MeCp)(CO)⁻: the singlet is lower in B2GP-PLYP-D3(BJ), by up to 0.07 eV. The relaxed Mo(MeCp)(CO)⁻ is taken as the triplet in every method. Its own record has more doubts.", "ωB97M-V": 0.65, "PBE0-D3(BJ)": 0.74, "r²SCAN-D4": 0.88, "B2GP-PLYP-D3(BJ)": 0.65, "CCSD(T)": 0.81}, {"member": "Mo(MeCp)(CO)2", "note": "It's within the check. ", "ωB97M-V": 1.43, "PBE0-D3(BJ)": 1.56, "r²SCAN-D4": 1.62, "B2GP-PLYP-D3(BJ)": 1.85}], "agreement": {"margin": 0.05, "all methods": {"on_each_member's_sign": {"agree": 3, "disagree": 0}, "on_each_pair's_order": {"agree": 3, "disagree": 0}}, "PBE0-D3(BJ) against ωB97M-V": {"on_each_member's_sign": {"agree": 3, "disagree": 0}, "on_each_pair's_order": {"agree": 3, "disagree": 0}, "mean_difference": 0.0767, "mean_absolute_difference_as_percent_of_the_mean_size": 7.6, "mean_absolute_difference_in_changes_between_members_as_percent_of_their_mean_size": 15.4}, "r²SCAN-D4 against ωB97M-V": {"on_each_member's_sign": {"agree": 3, "disagree": 0}, "on_each_pair's_order": {"agree": 3, "disagree": 0}, "mean_difference": 0.17, "mean_absolute_difference_as_percent_of_the_mean_size": 16.9, "mean_absolute_difference_in_changes_between_members_as_percent_of_their_mean_size": 17.9}, "B2GP-PLYP-D3(BJ) against ωB97M-V": {"on_each_member's_sign": {"agree": 3, "disagree": 0}, "on_each_pair's_order": {"agree": 3, "disagree": 0}, "mean_difference": 0.137, "mean_absolute_difference_as_percent_of_the_mean_size": 14.2, "mean_absolute_difference_in_changes_between_members_as_percent_of_their_mean_size": 55.1}, "CCSD(T) against ωB97M-V": {"on_each_member's_sign": {"agree": 2, "disagree": 0}, "on_each_pair's_order": {"agree": 1, "disagree": 0}, "mean_difference": 0.155, "mean_absolute_difference_as_percent_of_the_mean_size": 19.5, "mean_absolute_difference_in_changes_between_members_as_percent_of_their_mean_size": 3.4}}}, {"quantity": "the peak of the total cross section for ionisation by electrons, in Å²", "methods_and_checks": ["The binary-encounter-Bethe (BEB) model, on PySCF's Hartree–Fock orbitals with its threshold moved to DFT's ionisation energy, or on G₀W₀'s levels from ωB97X-D3(BJ). Both have core potentials beyond Ne. On 1 measured peak cross section of a transition metal's compound, BEB on Hartree–Fock's levels is off by 0.30 Å² (2.0%), but that is too few to judge."], "members": [{"member": "Mo(MeCp)", "BEB on Hartree–Fock's levels": 19.1, "BEB on G₀W₀'s levels": 23.1}, {"member": "Mo(MeCp)(CO)", "note": "The sextet of Mo(MeCp)(CO) lies too close to its doublet to be sure of its spin. In the reference determinant of B2GP-PLYP-D3(BJ), Mo(MeCp)(CO) is a mixture of spins (⟨S²⟩ is 0.92, against 0.75 for a pure doublet), which makes B2GP-PLYP-D3(BJ) less sure.", "BEB on Hartree–Fock's levels": 22.0, "BEB on G₀W₀'s levels": 26.2}, {"member": "Mo(MeCp)(CO)2", "BEB on Hartree–Fock's levels": 23.7, "BEB on G₀W₀'s levels": 27.8}], "agreement": {"BEB on G₀W₀'s levels against BEB on Hartree–Fock's levels": {"on_each_member's_sign": {"agree": 3, "disagree": 0}, "on_each_pair's_order": {"agree": 3, "disagree": 0}, "mean_difference": 4.1, "mean_absolute_difference_as_percent_of_the_mean_size": 19.0, "mean_absolute_difference_in_changes_between_members_as_percent_of_their_mean_size": 4.3}}}, {"quantity": "the mean static electronic polarisability, in Å³", "methods_and_checks": ["ωB97M-V without its VV10 term, in PySCF, with all electrons in x2c-TZVPPall and diffuse functions. The polarisability is the electronic part alone, from the dipole in small static fields. The check that follows covers only the members that are marked as within it. On 16 measured polarisabilities (of hydrides, halides, three metallocenes and OsO4), ωB97M-V is off by a mean of 0.31 Å³ (3.6%), which passes the limit of 6% that was set beforehand, as do its trends."], "members": [{"member": "Mo(MeCp)", "note": "It has no value, since the dipole didn't change linearly with the field."}, {"member": "Mo(MeCp)(CO)", "note": "The sextet of Mo(MeCp)(CO) lies too close to its doublet to be sure of its spin. In the reference determinant of B2GP-PLYP-D3(BJ), Mo(MeCp)(CO) is a mixture of spins (⟨S²⟩ is 0.92, against 0.75 for a pure doublet), which makes B2GP-PLYP-D3(BJ) less sure.", "ωB97M-V": 18.2}, {"member": "Mo(MeCp)(CO)2", "ωB97M-V": 20.4}]}]}